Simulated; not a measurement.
{"film": "amorphous Ga–Zn oxide (Ga:Zn = 5:1)", "defect": "one added H", "series": "Added H atoms in amorphous Ga–Zn oxide (Ga:Zn = 5:1), from site to site", "method": "Plane-wave PAW DFT in our DFT code, at the one k-point (¼, ¼, ¼) and at the film's own fixed lattice. r²SCAN found the structures, with the middle of a smooth cutoff at 330 eV in the searches and then at 540 eV. HSE06, DD-PBE0 and HISS are single points at those structures, at 510 eV. DD-PBE0 has 1/ε∞ = 0.309 of exact exchange, by the film's calculated ε∞, and HISS is a double range-separated hybrid. An even number of electrons was relaxed without spin, and then tested for a lower magnetic state in r²SCAN, but in the hybrids only at saddles with a narrow gap. \"HSE06, relaxed\" is no single point, but has each structure converged again in HSE06. At each charge DFT relaxed starting structures about the site, and for a full shell that stayed there a learned potential proposed more. The lowest form at the site was taken, which needn't be the lowest in the cell. Where hops were searched, it then settled, step by step, into any lower minimum that it reaches with its electrons kept, either over less than 0.2 eV or, if that minimum is no hop away, by a way no higher than its lowest hop. Values are for the settled form unless they say otherwise. H was searched throughout one sphere, of radius 3.5 Å about an O, so its forms lie at different places. At +1 it's a hydroxyl. At −1 it was searched as H⁻ on metal, and separately as a hydroxyl beside two electrons that metals trap within 4.2 Å of the H, and a level takes the lower of those in each method unless it says otherwise. That second search mostly began by drawing two metals together as the O between them made way. It had no learned potential, hops or settling, so how fast its form arises is unknown, and charge 0 wasn't started from it. A hop moves an O or H by over 1.5 Å to another site, or changes what an H is bonded to. It keeps any trapped electrons at every minimum and saddle on its way, and in r²SCAN has a barrier back of at least 0.15 eV. Its barrier is r²SCAN's highest saddle over the start, with no zero-point energy or correction for images. Where it has several, those within 0.1 eV of that one were tested too, and some lower ones, as where its prefactor is large. Its rate adds the waiting time over any of them that lengthens the wait by a quarter or more in some method. An untested one may still be the slowest. A rate is along that one way, and counts no time in any minimum but the start. A hop's end may fall further. A single hop may be undone, so these aren't the activation energies of diffusion. Climbing-image nudged elastic bands (NEBs) ran towards the likeliest neighbouring minima. A saddle was sought at each hump, and any that converged was relaxed down both sides, until saddles, or NEBs with no hump, joined the two ends, or a few rounds had run. The lowest hops found are given, with each sort of end in turn. Rates are from harmonic transition-state theory with quantum modes and no thermal expansion, times Skodje and Truhlar's tunnelling factor for a parabolic barrier. A prefactor is one saddle's rate divided by exp(−barrier/kT), so it includes the zero-point energy, which the barrier leaves out. Every method's rate has r²SCAN's prefactor, in which any other mode within 15 cm⁻¹ of zero counts as 15. The modes are the whole cell's, at the lower cutoff. Structures and charges are r²SCAN's. In, Ga and Zn count as bonded to O within 2.65, 2.35 and 2.5 Å, and to H within 2.45, 2.2 and 2.25. A bond to O is broken or made if it passes that by 0.15 Å on both sides. Coordinates are in Å from the O, the vacant site, the H or the middle of two H.", "film's_making": "The film is modelled by 8 cubic, periodic and stoichiometric cells of 174 atoms, with no surface and no hydrogen of their own. A learned potential cooled each from a melt, at 10 K/ps from 1,900 to 700 K, at no pressure. r²SCAN relaxed the cells to zero pressure, though a cube keeps a shear stress of about 1 GPa, and aged them: it put a vacancy (neutral, and +2) or a proton at each O, or a hydride beside each metal atom, relaxed, undid that and relaxed again, and kept any form that was over 0.04 eV lower with no O–O or metal–metal bond. A wider search can still find lower ones. A sputtered or ALD film isn't made so, and its structure may differ.", "known_errors": "At 34 sites r²SCAN's search was repeated with twice the effort and another seed. Of their 50 lowest barriers, 37 stayed within 0.05 eV. The rest moved by a median of 24%, and three several-fold, mostly as the defect began in another form. At the full cutoff and with opposite finite differences, 12 hops' r²SCAN prefactors moved by 0.08 of a decade (root mean square; 20%), but the harmonic approximation itself wasn't tested. Converged again in cells eight times as large, in r²SCAN at the lower cutoff, 61 barriers moved by 0.10 eV (root mean square; 12% of their mean), and most where the defect rearranges the film widely. Nine more had saddles whose filled level lay over r²SCAN's conduction edge or within 0.3 eV of it, and at least four of those ionised. Even with their electrons kept at the defect, the nine fell by 25% on average (17% in HSE06 at those structures), and two by over 75%. At the same structures, 31 r²SCAN barriers differed in VASP by 0.05 eV (root mean square; 6%). Against the RPA at the same structures, 36 barriers of defects with H were on average 12% lower in r²SCAN, and 7 to 8% in HSE06 and DD-PBE0, while HISS's scattered by 12%. For 24 of bare vacancies, the root mean square difference was 5% in HSE06 and DD-PBE0, 10% in r²SCAN and 14% in HISS. ", "lab_check": "We found no measurement of single hops in a film, or of H⁻'s, so only H⁺'s long-range diffusion was tested. For H⁺ in crystalline In₂O₃, HSE06's diffusivity at 450 °C was 6 times the measured one, within our bar of 30 times, but its activation energy was 44% (0.21 eV) too high, which misses our bar of 25%. In amorphous InGaZnO₄, HSE06's diffusivity (a geometric mean of eight cells) was off from four measured ones by a factor of 12 (from the logarithms' root mean square), within the bar of 30, being about 12 times too low at 100 °C and 19 times too high at 400. Its activation energy was 54% (0.44 eV) over the slope through those four, which misses the bar of 25%, and the other methods' were 46 to 68% over. The search was widened after the first comparison, in which HSE06 had a factor of 14 and 61%. The four are from one study, by way of a later paper's figure, of films rich in H whose ratio we took to be 1:1:1, and don't lie on one line: deuterium's slope up to 200 °C is 0.89 eV, and H's from 300 °C is 1.29. In crystalline ZnO, where we set no bar as measured slopes disagree, HSE06's diffusivity at 300 °C was about 85 times two measured ones, which traps may lower. Models of films' anneals and transistors' drift that were built on like calculations have missed their tests against measurements.", "cell": {"atoms": "Ga60 Zn12 O102", "side_Å": 12.78, "film's_density_g/cm³": 5.2}, "site": "cell 6, site 142, an O that was chosen at random, apart from its cell's others", "charges": [{"charge": "+1", "start": {"hydrogen_is": "a hydroxyl", "hydrogen": [{"nearest_O_Å": 0.981, "next_O_Å": 1.89, "between_those_O_Å": 2.83, "nearest_O's_metals": "Ga at 2.03 Å (4 O), Ga at 2.10 Å (5 O), Zn at 2.36 Å (5 O)", "Bader_charge_e": 0.6}]}, "search": "17 relaxations at neighbouring places, 27 NEBs and 29 saddles", "hops": [{"hop": "the proton moves to another O", "saddles_on_the_way": 2, "H_moves_Å": [3.43], "film's_change": {"furthest_move": "O by 0.58 Å", "move_over_0.5_Å": "1 O", "bonds_broken": "1 Ga–O"}, "saddle": {"its_unstable_mode_moves_most": "H", "hydrogen": [{"nearest_O_Å": 1.219, "next_O_Å": 1.28, "between_those_O_Å": 2.49, "nearest_O's_metals": "Ga at 1.88 Å (4 O), Ga at 2.04 Å (5 O)", "Bader_charge_e": 0.61}], "atoms_within_3.5_Å_of_the_moving_H_xyz": "H 0.00 0.00 0.00; O 0.14 -1.17 -0.32; O -0.12 1.26 0.18; Ga 1.95 1.14 0.51; Ga -0.62 -0.94 -2.03; O 1.96 1.07 -1.30; Ga -1.91 1.79 0.14; O 1.93 0.07 1.97; Zn 0.25 -0.14 2.92; O -0.79 0.77 -2.73; Zn 0.55 2.48 -1.72; Ga 1.33 -2.82 -0.24; O -2.21 -1.76 -1.40; O -3.10 0.40 0.47; O -1.58 0.41 2.71; Ga -1.76 -2.66 0.21", "imaginary_wavenumber_cm⁻¹": 1072}, "end": {"hydrogen_is": "a hydroxyl", "hydrogen": [{"nearest_O_Å": 0.973, "next_O_Å": 2.06, "between_those_O_Å": 3.0, "nearest_O's_metals": "Ga at 1.94 Å (4 O), Ga at 1.98 Å (5 O)", "Bader_charge_e": 0.61}]}, "end_over_the_start_eV": {"r²SCAN": 0.09, "HSE06": 0.05, "DD-PBE0": 0.0, "HISS": -0.08, "HSE06, relaxed": 0.05}, "barrier_eV": {"r²SCAN": 0.53, "HSE06": 0.54, "DD-PBE0": 0.53, "HISS": 0.51, "HSE06, relaxed": 0.54}, "barrier's_range_across_methods": {"eV": 0.03, "percent_of_their_mean": 5}, "zero-point_change_eV": -0.11, "rates": {"100 °C": {"prefactor_THz": 830.0, "log10_of_the_rate_per_second": {"r²SCAN": 7.7, "HSE06": 7.7, "DD-PBE0": 7.7, "HISS": 8.1, "HSE06, relaxed": 7.7}, "range_in_decades": 0.4, "H's_rate_over_D's": 5.8}, "250 °C": {"prefactor_THz": 220.0, "log10_of_the_rate_per_second": {"r²SCAN": 9.2, "HSE06": 9.2, "DD-PBE0": 9.2, "HISS": 9.4, "HSE06, relaxed": 9.2}, "range_in_decades": 0.3, "H's_rate_over_D's": 3.3}, "400 °C": {"prefactor_THz": 110.0, "log10_of_the_rate_per_second": {"r²SCAN": 10.1, "HSE06": 10.0, "DD-PBE0": 10.1, "HISS": 10.3, "HSE06, relaxed": 10.0}, "range_in_decades": 0.2, "H's_rate_over_D's": 2.5}}}, {"hop": "the proton moves to another O", "saddles_on_the_way": 2, "at_the_highest": "a rearrangement on the way", "H_moves_Å": [1.88], "film's_change": {"furthest_move": "O by 1.34 Å", "move_over_0.5_Å": "6 O and 2 Ga", "bonds_broken": "6 Ga–O and 2 Zn–O", "bonds_made": "3 Ga–O"}, "saddle": {"its_unstable_mode_moves_most": "O", "hydrogen": [{"nearest_O_Å": 0.977, "next_O_Å": 2.27, "between_those_O_Å": 3.23, "nearest_O's_metals": "Ga at 1.87 Å (4 O), Zn at 2.13 Å (6 O)", "Bader_charge_e": 0.59}], "moving_O's_metals": "Ga at 1.80 Å (4 O), Ga at 1.97 Å (5 O)", "atoms_within_3.5_Å_of_the_moving_O_xyz": "O 0.00 0.00 0.00; Ga 1.44 -0.12 -1.08; Ga 0.85 -0.83 1.58; H -0.37 -2.12 -0.71; O -0.06 0.64 2.43; Ga -0.18 2.13 1.34; O 2.43 -0.72 0.40; Ga -1.52 1.98 -1.35; O -0.10 2.82 -0.45; O -2.66 0.57 -1.23; O -0.19 -2.32 2.05; O 2.09 1.26 -2.09; O -0.45 -2.97 -1.19; O 1.76 -1.49 -2.28; O -2.57 -2.05 0.30; O -0.73 1.43 -2.93; Ga -3.38 -0.41 0.07", "imaginary_wavenumber_cm⁻¹": 98}, "end": {"hydrogen_is": "a hydroxyl", "hydrogen": [{"nearest_O_Å": 0.972, "next_O_Å": 2.03, "between_those_O_Å": 2.91, "nearest_O's_metals": "Ga at 1.84 Å (4 O), Ga at 2.11 Å (5 O)", "Bader_charge_e": 0.62}]}, "end_over_the_start_eV": {"r²SCAN": 0.21, "HSE06": 0.11, "DD-PBE0": 0.02, "HISS": -0.15, "HSE06, relaxed": 0.11}, "barrier_eV": {"r²SCAN": 0.62, "HSE06": 0.51, "DD-PBE0": 0.41, "HISS": 0.23, "HSE06, relaxed": 0.5}, "barrier's_range_across_methods": {"eV": 0.4, "percent_of_their_mean": 87}, "zero-point_change_eV": 0.09, "other_saddles_that_slow_it": [{"over_r²SCAN's_highest_eV": {"r²SCAN": -0.06, "HSE06": -0.03, "DD-PBE0": 0.02, "HISS": 0.07}, "imaginary_wavenumber_cm⁻¹": 519, "zero-point_change_eV": -0.03, "prefactor_THz": {"100 °C": 80.0, "250 °C": 50.0, "400 °C": 37.0}}], "rates": {"100 °C": {"prefactor_THz": 1.8, "log10_of_the_rate_per_second": {"r²SCAN": 3.8, "HSE06": 5.4, "DD-PBE0": 6.8, "HISS": 9.1, "HSE06, relaxed": 5.5}, "range_in_decades": 5.3, "H's_rate_over_D's": 1.0}, "250 °C": {"prefactor_THz": 3.4, "log10_of_the_rate_per_second": {"r²SCAN": 6.5, "HSE06": 7.6, "DD-PBE0": 8.6, "HISS": 10.2, "HSE06, relaxed": 7.7}, "range_in_decades": 3.7, "H's_rate_over_D's": 1.0}, "400 °C": {"prefactor_THz": 4.5, "log10_of_the_rate_per_second": {"r²SCAN": 8.0, "HSE06": 8.8, "DD-PBE0": 9.5, "HISS": 10.8, "HSE06, relaxed": 8.9}, "range_in_decades": 2.8, "H's_rate_over_D's": 1.0}}, "notes": ["Its rates, and H's over D's (in r²SCAN), count the other saddle given too, while the barrier and the prefactor beside them are those of r²SCAN's highest alone. A height over it is from single points at both saddles, as the search left them, with spin tested only at a narrow gap. Relaxed HSE06 takes HSE06's."]}, {"hop": "the proton moves to another O", "saddles_on_the_way": 2, "H_moves_Å": [3.68], "film's_change": {"furthest_move": "O by 0.55 Å", "move_over_0.5_Å": "1 O", "bonds_broken": "2 Ga–O"}, "saddle": {"its_unstable_mode_moves_most": "H", "hydrogen": [{"nearest_O_Å": 1.182, "next_O_Å": 1.28, "between_those_O_Å": 2.46, "nearest_O's_metals": "Ga at 1.86 Å (4 O), Ga at 2.03 Å (5 O)", "Bader_charge_e": 0.6}], "atoms_within_3.5_Å_of_the_moving_H_xyz": "H 0.00 0.00 0.00; O -0.20 -0.48 -1.06; O 0.13 0.61 1.12; Zn 1.00 1.81 -0.26; Ga -0.06 -2.24 -0.46; O 2.38 0.01 0.11; Ga -1.60 0.90 1.54; O -0.81 2.63 -0.75; Ga 0.89 -0.15 -2.73; O 0.57 -2.70 1.21; Ga -2.12 1.50 -1.55; O 1.43 1.58 -2.21; Ga 2.47 0.01 1.87; O -2.87 1.23 0.14; O -2.72 -0.55 1.85; O -1.74 -2.88 0.09", "imaginary_wavenumber_cm⁻¹": 734}, "end": {"hydrogen_is": "a hydroxyl", "hydrogen": [{"nearest_O_Å": 1.026, "next_O_Å": 1.54, "between_those_O_Å": 2.55, "nearest_O's_metals": "Ga at 1.89 Å (4 O), Ga at 2.08 Å (5 O)", "Bader_charge_e": 0.61}]}, "end_over_the_start_eV": {"r²SCAN": 0.34, "HSE06": 0.25, "DD-PBE0": 0.2, "HISS": 0.13, "HSE06, relaxed": 0.24}, "barrier_eV": {"r²SCAN": 0.66, "HSE06": 0.57, "DD-PBE0": 0.51, "HISS": 0.42, "HSE06, relaxed": 0.56}, "barrier's_range_across_methods": {"eV": 0.24, "percent_of_their_mean": 45}, "zero-point_change_eV": -0.04, "rates": {"100 °C": {"prefactor_THz": 75.0, "log10_of_the_rate_per_second": {"r²SCAN": 5.0, "HSE06": 6.2, "DD-PBE0": 7.0, "HISS": 8.3, "HSE06, relaxed": 6.4}, "range_in_decades": 3.3, "H's_rate_over_D's": 4.0}, "250 °C": {"prefactor_THz": 38.0, "log10_of_the_rate_per_second": {"r²SCAN": 7.2, "HSE06": 8.1, "DD-PBE0": 8.7, "HISS": 9.6, "HSE06, relaxed": 8.2}, "range_in_decades": 2.3, "H's_rate_over_D's": 2.7}, "400 °C": {"prefactor_THz": 26.0, "log10_of_the_rate_per_second": {"r²SCAN": 8.5, "HSE06": 9.2, "DD-PBE0": 9.6, "HISS": 10.3, "HSE06, relaxed": 9.2}, "range_in_decades": 1.8, "H's_rate_over_D's": 2.2}}}]}, {"charge": "−1", "start": {"hydrogen_is": "H on metal", "hydrogen": [{"nearest_O_Å": 2.433, "its_metals": "Ga at 1.53 Å (3 O), Zn at 2.17 Å (5 O)", "Bader_charge_e": -0.37}]}, "search": "22 relaxations at neighbouring places, 16 NEBs and 23 saddles", "hops": [{"hop": "from H on metal to a hydroxyl", "saddles_on_the_way": 1, "H_moves_Å": [1.8], "film's_change": {"furthest_move": "O by 0.56 Å", "move_over_0.5_Å": "1 O", "bonds_broken": "1 Ga–O"}, "saddle": {"its_unstable_mode_moves_most": "H", "hydrogen": [{"nearest_O_Å": 1.391, "next_O_Å": 2.53, "between_those_O_Å": 3.28, "nearest_O's_metals": "Ga at 1.86 Å (4 O), Ga at 1.96 Å (5 O)", "its_metals": "Ga at 1.75 Å (3 O)", "Bader_charge_e": 0.07}], "atoms_within_3.5_Å_of_the_moving_H_xyz": "H 0.00 0.00 0.00; O 1.07 0.35 0.82; Ga -1.64 -0.38 -0.45; Zn 0.70 0.23 -2.23; Ga 2.26 -0.92 0.17; O -2.18 0.70 1.09; O 1.88 -1.31 -1.60; O 2.04 1.54 -1.44; Ga -1.56 -0.20 2.62; O -1.30 -1.90 2.09; Ga 1.37 1.43 2.42; O -0.93 1.35 -2.82; O -0.09 0.62 3.24; O -2.83 -1.84 -0.15; Ga 1.77 2.89 -0.20; Zn 0.53 -2.48 2.31; O 2.25 -2.27 1.42", "imaginary_wavenumber_cm⁻¹": 1116}, "end": {"hydrogen_is": "a hydroxyl", "hydrogen": [{"nearest_O_Å": 0.979, "next_O_Å": 2.46, "between_those_O_Å": 3.29, "nearest_O's_metals": "Ga at 1.90 Å (4 O), Ga at 2.02 Å (5 O)", "Bader_charge_e": 0.55}], "trapped_electrons": {"of_the_highest_filled_level": "Ga with 3 O has 30% (and gains 0.97 e), Zn with 5 O has 11% (and gains 0.18 e)", "closest_of_those_metals": "Ga–Zn at 2.67 Å, against 3.11 in the perfect film"}}, "end_over_the_start_eV": {"r²SCAN": 0.24, "HSE06": 0.19, "DD-PBE0": 0.25, "HISS": 0.38, "HSE06, relaxed": 0.19}, "barrier_eV": {"r²SCAN": 0.82, "HSE06": 0.86, "DD-PBE0": 0.94, "HISS": 1.07, "HSE06, relaxed": 0.86}, "barrier's_range_across_methods": {"eV": 0.25, "percent_of_their_mean": 28}, "zero-point_change_eV": -0.1, "rates": {"100 °C": {"prefactor_THz": 510.0, "log10_of_the_rate_per_second": {"r²SCAN": 3.7, "HSE06": 3.0, "DD-PBE0": 2.0, "HISS": 0.3, "HSE06, relaxed": 3.0}, "range_in_decades": 3.4, "H's_rate_over_D's": 3.5}, "250 °C": {"prefactor_THz": 170.0, "log10_of_the_rate_per_second": {"r²SCAN": 6.4, "HSE06": 5.9, "DD-PBE0": 5.2, "HISS": 4.0, "HSE06, relaxed": 5.9}, "range_in_decades": 2.4, "H's_rate_over_D's": 2.2}, "400 °C": {"prefactor_THz": 110.0, "log10_of_the_rate_per_second": {"r²SCAN": 7.9, "HSE06": 7.6, "DD-PBE0": 7.0, "HISS": 6.0, "HSE06, relaxed": 7.6}, "range_in_decades": 1.9, "H's_rate_over_D's": 1.9}}}, {"hop": "H moves among the metals", "saddles_on_the_way": 1, "H_moves_Å": [2.45], "film's_change": {"furthest_move": "O by 1.66 Å", "move_over_0.5_Å": "5 O and 3 Ga", "bonds_broken": "4 Ga–O and 1 Zn–O", "bonds_made": "5 Ga–O and 1 Zn–O"}, "saddle": {"its_unstable_mode_moves_most": "H", "hydrogen": [{"nearest_O_Å": 2.112, "its_metals": "Ga at 1.53 Å (4 O)", "Bader_charge_e": -0.39}], "atoms_within_3.5_Å_of_the_moving_H_xyz": "H 0.00 0.00 0.00; Ga 0.23 -0.80 1.29; O 0.71 1.00 -1.72; O -2.05 -0.21 -1.09; Ga -0.60 -0.30 -2.28; Zn 2.27 -0.20 -0.85; O 2.10 -0.64 1.25; O -1.27 -2.02 1.06; O -0.40 0.47 2.61; O 1.07 -1.86 -1.91; Ga -2.61 -1.65 -0.15; O -0.57 2.97 0.74; Ga -1.29 1.98 2.04; Ga 0.09 2.76 -1.70", "imaginary_wavenumber_cm⁻¹": 63}, "end": {"hydrogen_is": "H on metal", "hydrogen": [{"nearest_O_Å": 2.462, "its_metals": "Ga at 1.58 Å (3 O), Ga at 1.93 Å (4 O)", "Bader_charge_e": -0.41}]}, "end_over_the_start_eV": {"r²SCAN": 1.0, "HSE06": 1.03, "DD-PBE0": 1.05, "HISS": 1.11, "HSE06, relaxed": 1.02}, "barrier_eV": {"r²SCAN": 1.34, "HSE06": 1.34, "DD-PBE0": 1.37, "HISS": 1.44, "HSE06, relaxed": 1.34}, "barrier's_range_across_methods": {"eV": 0.1, "percent_of_their_mean": 7}, "zero-point_change_eV": -0.05, "rates": {"100 °C": {"prefactor_THz": 150.0, "log10_of_the_rate_per_second": {"r²SCAN": -4.0, "HSE06": -3.9, "DD-PBE0": -4.3, "HISS": -5.3, "HSE06, relaxed": -3.9}, "range_in_decades": 1.4, "H's_rate_over_D's": 1.0}, "250 °C": {"prefactor_THz": 140.0, "log10_of_the_rate_per_second": {"r²SCAN": 1.2, "HSE06": 1.2, "DD-PBE0": 1.0, "HISS": 0.3, "HSE06, relaxed": 1.2}, "range_in_decades": 1.0, "H's_rate_over_D's": 1.0}, "400 °C": {"prefactor_THz": 130.0, "log10_of_the_rate_per_second": {"r²SCAN": 4.1, "HSE06": 4.1, "DD-PBE0": 3.9, "HISS": 3.4, "HSE06, relaxed": 4.1}, "range_in_decades": 0.8, "H's_rate_over_D's": 1.0}}}]}], "note_on_the_runs": "A run of rough relaxations has up to four, with the time of all and the steps of the longest.", "run_times": ["rough r²SCAN relaxations of a search, in our DFT code, 11 runs (175 atoms): 282 to 1,438 s each on 4 vCPUs (AMD EPYC, Intel Xeon).", "rough r²SCAN bands, with their saddles and descents, in our DFT code, 39 runs (175 atoms): 352 to 10,013 s each on 4 vCPUs (AMD EPYC, Intel Xeon).", "r²SCAN saddle search and single point, in our DFT code, 5 runs (175 atoms): 189 to 646 s each on 8 vCPUs (AMD EPYC, Intel Xeon).", "single points in HSE06, DD-PBE0, HISS, with the search for lower states, in our DFT code, 10 runs (175 atoms): 40 to 52 s each on one H100.", "HSE06 saddle search and single point, in our DFT code, 5 runs (175 atoms): 33 to 40 s each on one H100.", "r²SCAN relaxation and single point, in our DFT code, 5 runs (175 atoms): 140 to 320 s each on 8 vCPUs (AMD EPYC, Intel Xeon).", "HSE06 relaxation and single point, in our DFT code, 5 runs (175 atoms): 23 to 31 s each on one H100.", "the whole cell's rough r²SCAN force constants, by finite differences, in our DFT code, 7 runs (175 atoms): 3,166 to 11,453 s each on 16 vCPUs (AMD EPYC, Intel Xeon).", "rough r²SCAN bands, with their saddles and descents, in our DFT code, 4 runs (175 atoms): 368 to 2,473 s each on 8 vCPUs (AMD EPYC, Intel Xeon).", "the whole cell's rough r²SCAN force constants, by finite differences, in our DFT code (175 atoms): 178 s on one H100.", "single points in r²SCAN, HSE06, DD-PBE0, HISS, with the search for lower states, in our DFT code, 2 runs (175 atoms): 48 to 49 s each on one H100."]}